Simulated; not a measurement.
{"material": "amorphous SiO₂/largely crystalline HfO₂ with an oxide layer of 75% Al and 25% Ho", "family": "dipole layers between amorphous silica and largely crystalline hafnia", "design": {"dopant": "Al", "codopant": "Ho", "share": 25}, "added_cations_1e14_per_cm2": {"Al": 5.44, "Ho": 1.81}, "method": "Learned potentials made this structure. NEP89 quenched the two films, and PET-MAD relaxed them, and then, with every mass set to 25 u, melted the middle of the stack at 5000 K, held it at 3200 K for 4.5 ps, cooled it to 1400 K in 9 ps and then to 100 K, and relaxed it. r²SCAN in our DFT code at 500 eV (PAW, Γ point, dipole correction) then relaxed it for up to 12 steps, towards 0.12 eV/Å. Atoms tagged 0 stayed where the potentials put them, and those tagged 2 moved as one body. The undoped stacks' and crystalline oxides' values were calculated beforehand in our DFT code, with the same PAW files. A threshold shift is the vacuum step of a blank, which is the same stack with a layer of HfO₂, less this stack's. The learned potential is poor for open 4f shells, so it melted Y in place of Ho, and only the DFT relaxation tells the two apart. There Ho is trivalent, with its 4f electrons held in the core, so their levels are left out of the gap.", "check_against_measurements": "This method missed its check: for six elements, differences between mean shifts were 0.32 V off, where 0.25 was allowed and predicting no change gives 0.44. That supports a large change's direction, and not its size. The other quantities are unchecked. Measured with Al alone, in other stacks: +40 mV for each 10¹⁴/cm² (Suarez-Segovia et al., IEEE Electron Device Letters), and +0.12 V for 0.56 nm of its oxide (Zheng et al., IEEE Transactions on Electron Devices, 2022). No measured shift was compared for Ho.", "limits": "There is no silicon channel, gate metal or fixed charge, and the layer was put at the interface by hand. The potentials have no explicit long-range electrostatics. PET-MAD's energies favour large dipoles more than r²SCAN's do, so it probably exaggerates differences between layers. The slab's free faces can set its gap. The melt's height is fixed by an assumed volume for each oxide, which the added thickness mostly repeats.", "note": "This is one small glass. Its step scatters from glass to glass by 0.6 to 1.2 V, depending on the layer, so only the mean of many is a prediction. A state's shares are as our DFT code divides it among the atoms, and another division would give other shares.", "caution": "Some of these results are doubtful; see the notes after them.", "zero_of_the_shifts": "The blank only adds HfO₂ to HfO₂, which should shift nothing, yet its vacuum step lies 0.26 ± 0.05 V from that of the stack with no layer, for an unknown cause. So the zero of these shifts is unsure by about that much, and those from the blank were mostly more negative than the measured ones.", "threshold_shift_of_all_cells_V": {"mean": 0.084, "standard_error": 0.072, "cells": 127, "mean_from_the_stack_with_no_layer": 0.348}, "r2SCAN": {"vacuum_step_hafnia_less_silica_eV": -2.741, "slab_gap_eV": 3.065, "highest_filled_state_shares": {"O": 0.95, "Si": 0.03, "Hf": 0.0, "Al": 0.02, "Ho": 0.0}, "lowest_empty_state_shares": {"O": 0.4, "Si": 0.0, "Hf": 0.6, "Al": 0.0, "Ho": 0.0}, "threshold_shift_V": 1.197, "largest_force_left_eV_per_angstrom": 0.093, "dopants": {"Al": {"effective_coordination_number": 3.87, "oxygen_bond_angstrom": 1.774, "share_of_its_oxygens_on_Si": 0.5, "share_of_its_oxygens_on_Hf": 0.35}, "Ho": {"effective_coordination_number": 6.71, "oxygen_bond_angstrom": 2.339, "share_of_its_oxygens_on_Si": 0.43, "share_of_its_oxygens_on_Hf": 0.64}}, "Si_O_Si_bridges": 40, "oxygens_on_one_Si": 16, "O_O_bonds": 0}, "structure_from_the_learned_potentials": {"cell_angstrom": [10.5, 10.5, 29.0], "elements": "O Si Si Si O O O Si O O O O O O O Si O O Si Si O O Si O O Si O O Si O Si O Si O Si O O O Si O O O O O Si Si O O O Si O O O O Si O O Si O O O O O Si O Si O Si Si Si O O O O O Hf O Hf O O Hf Hf Hf Hf Hf O O O Hf O O O O Hf O Hf O O O O O O O O O O O O O Hf O Hf Hf O Hf Hf O O O O Hf Hf O O O Hf O O Hf O Hf Hf Hf O O O Hf O O O O Hf O O O O O O Al Ho O O Al Al Al O Ho O Al O O Al O O", "tags": "11101010011010101100010010001110100001111110111101101010100001010011101011112111111121212122222122121222122212212221111121112221112222112212212111111111111111111111", "positions_angstrom": [[2.893, 0.271, 16.314], [6.072, 9.366, 10.592], [3.025, 8.528, 10.928], [6.634, 8.382, 7.692], [1.681, 5.084, 19.097], [3.826, 2.789, 9.006], [7.487, 4.154, 14.235], [9.465, 2.589, 8.459], [0.504, 2.255, 7.995], [7.972, 5.198, 19.611], [1.81, 8.463, 9.797], [0.215, 10.23, 7.953], [0.666, 1.285, 12.321], [9.564, 5.928, 6.272], [5.907, 0.369, 11.109], [0.152, 10.073, 6.317], [1.691, 5.409, 13.095], [6.873, 2.919, 11.039], [8.408, 1.641, 6.022], [4.251, 2.934, 7.467], [5.741, 6.997, 7.693], [9.911, 6.652, 18.408], [5.97, 5.375, 7.614], [7.142, 5.053, 6.55], [6.602, 5.338, 12.002], [5.689, 0.572, 6.284], [8.088, 7.968, 7.148], [10.138, 7.206, 8.582], [9.756, 1.731, 11.608], [4.58, 8.701, 10.48], [6.224, 4.343, 10.681], [8.391, 1.663, 7.657], [3.393, 3.406, 10.459], [6.766, 9.087, 9.134], [2.854, 0.858, 6.33], [1.548, 0.157, 5.658], [4.211, 0.313, 5.614], [1.304, 0.731, 10.112], [0.317, 7.761, 9.958], [4.891, 3.887, 13.35], [4.627, 4.334, 10.822], [9.305, 8.862, 13.287], [2.175, 4.479, 10.616], [4.683, 4.481, 7.167], [4.14, 0.16, 15.216], [2.049, 0.854, 11.529], [5.741, 5.887, 14.82], [9.554, 2.275, 10.079], [3.076, 2.492, 6.405], [1.92, 5.678, 17.534], [0.541, 6.474, 10.91], [6.43, 4.784, 9.05], [9.78, 8.801, 10.68], [9.149, 4.119, 8.063], [6.122, 4.886, 13.517], [2.651, 0.53, 7.94], [2.666, 9.883, 11.843], [9.586, 7.378, 7.049], [9.504, 0.503, 5.624], [8.792, 3.213, 5.624], [6.974, 1.133, 5.434], [9.635, 5.373, 13.177], [6.045, 9.573, 6.779], [9.068, 4.006, 13.701], [5.433, 1.809, 7.321], [8.686, 4.574, 6.569], [7.228, 8.736, 11.606], [8.75, 9.25, 11.851], [1.886, 5.802, 11.569], [1.196, 0.878, 8.574], [8.632, 0.483, 11.738], [10.424, 8.464, 6.152], [5.439, 4.999, 18.947], [9.637, 6.738, 15.279], [1.079, 1.864, 19.667], [5.421, 4.938, 16.634], [10.133, 1.256, 21.751], [3.611, 4.161, 19.393], [6.782, 6.512, 17.223], [8.478, 2.424, 19.974], [6.825, 1.921, 15.686], [9.992, 5.114, 19.691], [9.871, 1.838, 18.571], [6.011, 10.372, 19.531], [6.633, 5.035, 23.139], [9.794, 3.855, 18.232], [4.884, 8.987, 23.504], [1.415, 7.657, 20.016], [4.884, 7.619, 22.034], [4.87, 7.559, 19.934], [3.128, 3.785, 21.554], [6.632, 6.503, 21.745], [10.136, 3.784, 21.557], [10.132, 5.034, 23.142], [3.13, 1.256, 21.748], [6.778, 3.342, 19.268], [4.88, 3.738, 23.504], [1.385, 8.984, 23.505], [6.954, 1.506, 13.811], [10.132, 6.504, 21.749], [3.324, 2.791, 18.12], [1.385, 3.737, 23.516], [1.382, 0.926, 23.566], [8.382, 0.93, 23.565], [4.96, 2.716, 20.037], [8.379, 6.182, 23.563], [6.64, 3.782, 21.556], [4.884, 0.928, 23.558], [6.551, 8.903, 18.388], [4.883, 2.369, 22.033], [6.64, 9.032, 21.55], [3.152, 8.502, 19.104], [1.382, 7.618, 22.031], [1.381, 6.18, 23.563], [8.383, 7.621, 22.031], [10.254, 8.512, 19.28], [4.053, 10.403, 19.198], [1.786, 7.28, 17.468], [3.997, 9.074, 14.875], [1.549, 9.685, 18.509], [10.133, 10.281, 23.137], [2.164, 8.694, 15.999], [0.122, 9.487, 15.985], [5.103, 3.134, 15.794], [3.134, 6.504, 21.749], [6.635, 10.284, 23.135], [10.135, 9.033, 21.55], [6.584, 1.39, 18.554], [6.703, 6.9, 19.215], [9.454, 10.236, 18.486], [1.382, 2.371, 22.04], [8.385, 2.373, 22.038], [3.132, 10.28, 23.135], [8.388, 3.738, 23.515], [3.986, 8.324, 17.319], [0.949, 4.951, 16.485], [3.132, 5.033, 23.14], [6.636, 1.255, 21.746], [4.04, 1.206, 14.045], [4.884, 6.181, 23.566], [8.386, 8.987, 23.507], [2.378, 1.086, 18.156], [3.132, 9.032, 21.549], [8.11, 9.066, 15.882], [2.987, 7.038, 11.569], [5.61, 0.282, 16.003], [8.39, 7.843, 19.99], [9.157, 2.825, 12.615], [6.882, 1.466, 12.033], [8.948, 5.289, 16.666], [0.794, 1.922, 17.062], [9.778, 3.594, 15.142], [0.919, 3.248, 15.83], [9.548, 8.446, 14.939], [3.895, 2.916, 14.383], [2.312, 3.174, 14.906], [5.954, 8.483, 16.205], [3.078, 2.11, 11.431], [9.149, 10.218, 16.709], [8.585, 1.372, 16.639], [7.088, 3.784, 17.199], [0.458, 6.215, 14.042], [1.392, 7.657, 14.571], [3.517, 5.308, 17.371]]}, "structure_after_r2SCAN": {"cell_angstrom": [10.5, 10.5, 29.0], "elements": "O Si Si Si O O O Si O O O O O O O Si O O Si Si O O Si O O Si O O Si O Si O Si O Si O O O Si O O O O O Si Si O O O Si O O O O Si O O Si O O O O O Si O Si O Si Si Si O O O O O Hf O Hf O O Hf Hf Hf Hf Hf O O O Hf O O O O Hf O Hf O O O O O O O O O O O O O Hf O Hf Hf O Hf Hf O O O O Hf Hf O O O Hf O O Hf O Hf Hf Hf O O O Hf O O O O Hf O O O O O O Al Ho O O Al Al Al O Ho O Al O O Al O O", "tags": "11101010011010101100010010001110100001111110111101101010100001010011101011112111111121212122222122121222122212212221111121112221112222112212212111111111111111111111", "positions_angstrom": [[2.699, 0.043, 15.917], [6.019, 9.396, 10.552], [2.975, 8.592, 10.892], [6.634, 8.382, 7.692], [1.489, 4.843, 18.733], [3.826, 2.789, 9.006], [7.391, 4.323, 14.08], [9.465, 2.589, 8.459], [0.504, 2.255, 7.995], [7.785, 4.955, 19.252], [1.763, 8.523, 9.771], [0.215, 10.23, 7.953], [0.571, 1.318, 12.314], [9.564, 5.928, 6.272], [5.896, 0.395, 11.072], [0.152, 10.073, 6.317], [1.731, 5.35, 12.982], [6.714, 2.963, 11.023], [8.408, 1.641, 6.022], [4.251, 2.934, 7.467], [5.741, 6.997, 7.693], [9.73, 6.379, 17.963], [5.97, 5.375, 7.614], [7.142, 5.053, 6.55], [6.485, 5.44, 11.882], [5.689, 0.572, 6.284], [8.088, 7.968, 7.148], [10.138, 7.206, 8.582], [9.662, 1.639, 11.54], [4.513, 8.782, 10.419], [6.122, 4.385, 10.623], [8.391, 1.663, 7.657], [3.313, 3.473, 10.391], [6.766, 9.087, 9.134], [2.854, 0.858, 6.33], [1.548, 0.157, 5.658], [4.211, 0.313, 5.614], [1.266, 0.775, 10.117], [0.285, 7.808, 9.929], [4.808, 3.886, 13.268], [4.521, 4.435, 10.762], [9.267, 8.794, 13.128], [2.104, 4.566, 10.447], [4.683, 4.481, 7.167], [3.972, -0.078, 14.836], [1.989, 0.921, 11.539], [5.526, 5.968, 14.614], [9.506, 2.273, 10.063], [3.076, 2.492, 6.405], [1.728, 5.455, 17.181], [0.52, 6.581, 10.962], [6.43, 4.784, 9.05], [9.681, 8.823, 10.55], [9.149, 4.119, 8.063], [5.991, 4.951, 13.357], [2.651, 0.53, 7.94], [2.595, 9.934, 11.825], [9.586, 7.378, 7.049], [9.504, 0.503, 5.624], [8.792, 3.213, 5.624], [6.974, 1.133, 5.434], [9.648, 5.06, 12.786], [6.045, 9.573, 6.779], [8.881, 3.881, 13.477], [5.433, 1.809, 7.321], [8.686, 4.574, 6.569], [7.116, 8.694, 11.588], [8.654, 9.2, 11.735], [1.896, 5.844, 11.475], [1.196, 0.878, 8.574], [8.563, 0.393, 11.624], [10.424, 8.464, 6.152], [5.244, 4.766, 18.556], [9.431, 6.452, 14.907], [0.946, 1.628, 19.308], [5.229, 4.761, 16.308], [9.944, 0.988, 21.327], [3.415, 3.912, 19.003], [6.65, 6.273, 16.895], [8.221, 2.098, 19.554], [6.582, 1.666, 15.667], [9.811, 4.908, 19.306], [9.708, 1.604, 18.206], [5.848, 10.207, 19.06], [6.444, 4.767, 22.716], [9.591, 3.608, 17.898], [4.695, 8.719, 23.08], [1.23, 7.401, 19.603], [4.695, 7.351, 21.61], [4.671, 7.287, 19.525], [2.939, 3.517, 21.13], [6.444, 6.235, 21.321], [9.947, 3.517, 21.133], [9.943, 4.766, 22.718], [2.942, 0.988, 21.324], [6.599, 3.145, 18.882], [4.691, 3.47, 23.08], [1.196, 8.716, 23.082], [6.79, 1.49, 13.77], [9.943, 6.236, 21.325], [3.148, 2.553, 17.739], [1.196, 3.469, 23.092], [1.193, 0.659, 23.142], [8.194, 0.662, 23.141], [4.797, 2.45, 19.623], [8.19, 5.914, 23.139], [6.451, 3.515, 21.132], [4.695, 0.66, 23.134], [6.358, 8.69, 18.006], [4.694, 2.101, 21.609], [6.451, 8.764, 21.127], [2.995, 8.258, 18.707], [1.193, 7.351, 21.607], [1.192, 5.912, 23.14], [8.194, 7.353, 21.608], [10.113, 8.253, 18.781], [3.904, 10.161, 18.786], [1.607, 7.059, 17.107], [3.785, 8.848, 14.465], [1.408, 9.456, 18.142], [9.944, 10.013, 22.713], [2.006, 8.501, 15.66], [-0.065, 9.211, 15.903], [4.884, 2.918, 15.605], [2.945, 6.237, 21.325], [6.446, 10.016, 22.712], [9.946, 8.765, 21.126], [6.31, 1.212, 17.965], [6.538, 6.693, 18.837], [9.228, 10.012, 18.221], [1.193, 2.104, 21.616], [8.196, 2.105, 21.614], [2.943, 10.012, 22.712], [8.199, 3.471, 23.091], [3.823, 8.069, 16.914], [0.779, 4.724, 16.134], [2.943, 4.765, 22.716], [6.447, 0.987, 21.322], [3.935, 1.047, 13.734], [4.695, 5.913, 23.142], [8.197, 8.719, 23.083], [2.204, 0.856, 17.765], [2.943, 8.764, 21.125], [7.952, 8.782, 15.586], [2.98, 7.09, 11.518], [5.4, -0.047, 15.677], [8.251, 7.574, 19.567], [8.804, 2.603, 12.512], [6.854, 1.513, 11.994], [8.736, 5.043, 16.309], [0.639, 1.704, 16.705], [9.587, 3.403, 14.886], [0.759, 3.033, 15.476], [9.521, 8.188, 14.707], [3.779, 2.757, 14.102], [2.161, 2.934, 14.571], [5.779, 8.178, 15.755], [2.97, 2.226, 11.432], [8.909, 9.962, 16.44], [8.471, 1.148, 16.391], [6.923, 3.587, 16.858], [0.299, 6.031, 13.714], [1.008, 7.61, 14.247], [3.322, 5.091, 17.034]]}, "notes_on_the_results": {"known_limit": "Where our DFT code holds a lanthanide's 4f shell in the core, it uses pslibrary's PAW files with an added f projector. That projector was set by agreement with VASP, so a repeat in VASP isn't wholly independent. "}, "run_times": ["melt and quench of 2 cells with the learned potential PET-MAD, 64 runs (164 atoms): 3,241 to 6,886 s each on 4 vCPUs (AMD EPYC, Intel Xeon).", "r²SCAN relaxation in our DFT code, 128 runs (164 atoms): 120 to 968 s each on 16 vCPUs (AMD EPYC, Intel Xeon).", "HSE06 single point in our DFT code, 4 runs (164 atoms): 566 to 756 s each on 16 vCPUs (AMD EPYC, Intel Xeon)."]}